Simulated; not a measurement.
{"formula": "YAg", "space_group": "Pnma", "property": "plasma frequency and Fermi velocity", "method": {"name": "r²SCAN", "program": "The DFT code and BoltzTraP2 26.3.1", "known_error": "In our tests on 28 metals, its plasma frequencies missed the measured ones by 13% in the median and were mostly too high, most of all in the magnets Fe and FeSn, at 1.7 and 2.6 times the measured."}, "notes": ["BoltzTraP2 interpolated the bands from 1190 irreducible k-points. The sums over the Fermi surface are at 300 K, without spin–orbit coupling. The plasma frequency is Drude's, unscreened. All electrons are taken to have one mean free path λ, which isn't calculated. Correlations that make electrons heavier are left out."], "structure": {"cell": {"a": 7.327, "b": 4.822, "c": 5.593}, "sites": [["Y", "4c", 0.1858, 0.25, 0.1505], ["Ag", "4c", 0.0332, 0.25, 0.6479]], "relaxed_in": "r²SCAN", "starting_structure": "a calculated one from the Alexandria database"}, "values": {"plasma_frequency_eV": 2.88, "rms_fermi_velocity_1e5_m_per_s": 3.11, "resistivity_times_mean_free_path_1e-16_ohm_m2": 20.4, "lowest_plasma_frequency_eV": 2.32, "highest_plasma_frequency_eV": 3.3, "resistivity_times_mean_free_path_along_best_axis_1e-16_ohm_m2": 15.1, "resistivity_times_mean_free_path_along_worst_axis_1e-16_ohm_m2": 30.4}, "ground_state": {"method": "r²SCAN", "program": "dft", "energy_above_hull_meV_per_atom": 21, "magnetic_order": "none"}, "notes_on_the_results": {"notes": ["The plasma frequency is 3.30 eV along a, 2.94 along b and 2.32 along c, with a root mean square of 2.88. On their own k-mesh, these sums have 0.81 states per eV and atom at the Fermi level.", "The resistivity times λ is 15.1 × 10⁻¹⁶ Ω m² along a, 20.9 along b and 30.4 along c, with a harmonic mean of 20.4.", "The remaining notes are on the crystal's structure and ground state.", "The crystal lies 21 meV per atom above another structure of this formula, a measured one (COD 1509564) in space group Pm-3m."]}, "run_times": {"this_property": ["r²SCAN single point with band energies (8 atoms, 240 k-points, bands at 81 k-points): 12 s on 4 vCPUs (AMD EPYC).", "r²SCAN single point with band energies, 6 runs (8 atoms, 240 k-points): from 7 s (bands at 192 k-points) to 44 s (bands at 320 k-points) on 16 vCPUs, summing to 1.9 min.", "BoltzTraP2, band interpolation and Boltzmann transport, 4 runs (8 atoms, 8 bands): from 3 s (81 irreducible k-points) to 8 s (1,190 irreducible k-points) on 4 vCPUs (AMD EPYC), summing to 18 s.", "Together these used 32 vCPU-minutes."]}}